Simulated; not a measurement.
{"material": "amorphous Sn₅₃Zn₃₀In₁₇ oxide", "nominal_atomic_percent": {"In": 6.5, "O": 61.76, "Sn": 20.27, "Zn": 11.47}, "how_its_cells_were_made": "The learned potential PET-MAD-S 1.6 cooled 6 melts of about 99 atoms (starting temperature 3300 to 4000 K) at 73 to 88 K/ps, with its pressure corrected to DFT's, to 45% of their starting temperature, and then to 300 K in a few ps. VASP, in r²SCAN+rVV10 without spin, then relaxed each glass's atoms and volume at 0 K. Springs kept the hot anions from pairing. So fast a quench leaves more disorder than a real glass has, and the composition may really crystallise or unmix.", "cell": "Number 2 of 6. One cell's values scatter about the glass's.", "atoms_in_the_cell": {"In": 6, "O": 61, "Sn": 20, "Zn": 12}, "structure": {"method": "A learned potential's quench, last relaxed in r²SCAN+rVV10 by our DFT code.", "cubic_cell_side_angstrom": 10.761, "positions_angstrom": {"In": [[4.81, 10.35, 3.7], [3.78, 7.06, 5.69], [10.58, 8.35, 10.61], [2.57, 2.77, 9.09], [7.8, 5.94, 0.33], [8.83, 0.59, 9.55]], "O": [[9.09, 1.14, 0.88], [3.34, 0.54, 5.04], [9.11, 0.53, 3.86], [8.75, 5.53, 9.16], [0.76, 10.36, 0.56], [0.47, 3.76, 7.6], [6.34, 4.31, 8.2], [3.47, 6.04, 3.93], [4.16, 1.73, 10.14], [0.85, 5.93, 9.5], [9.45, 4.01, 0.7], [3.2, 3.24, 4.59], [0.44, 4.67, 4.72], [4.12, 0.67, 7.54], [5.57, 1.59, 4.02], [0.48, 2.1, 2.75], [0.93, 2.08, 5.54], [1.37, 1.17, 8.3], [3.16, 7.16, 8.97], [9.03, 2.45, 5.88], [2.34, 5.82, 6.57], [6.36, 2.0, 6.47], [5.95, 5.75, 2.92], [4.68, 9.0, 5.42], [6.22, 6.59, 9.54], [6.95, 7.55, 1.36], [0.91, 3.12, 10.29], [6.87, 1.06, 9.09], [3.35, 3.22, 7.18], [8.2, 3.03, 3.35], [2.13, 8.5, 6.3], [5.76, 9.64, 10.71], [1.24, 10.17, 3.21], [8.89, 6.01, 3.65], [9.62, 0.04, 7.69], [7.17, 7.86, 4.69], [6.7, 4.17, 0.52], [9.82, 8.69, 5.3], [6.76, 9.94, 2.86], [8.32, 5.51, 6.14], [6.52, 1.41, 1.24], [5.9, 4.21, 5.02], [5.24, 9.13, 8.16], [1.62, 7.82, 0.86], [4.02, 3.64, 1.87], [3.44, 0.61, 2.12], [8.73, 9.42, 10.31], [0.57, 7.21, 3.86], [7.24, 10.38, 5.58], [1.57, 5.07, 1.59], [0.57, 8.78, 8.73], [9.31, 9.18, 2.28], [3.31, 9.77, 10.17], [3.91, 8.79, 2.64], [9.66, 6.77, 0.7], [10.47, 6.88, 7.09], [4.2, 6.86, 0.6], [9.19, 2.56, 8.75], [5.73, 6.7, 6.49], [7.88, 8.02, 7.6], [3.46, 4.48, 9.94]], "Sn": [[10.39, 0.29, 2.21], [10.04, 6.34, 5.27], [4.78, 8.0, 9.81], [5.11, 0.18, 9.21], [7.07, 5.82, 4.57], [2.53, 9.58, 1.41], [1.49, 7.13, 7.89], [1.82, 3.92, 6.06], [4.57, 4.4, 3.57], [7.29, 6.03, 7.85], [10.27, 4.27, 9.43], [6.39, 8.72, 6.47], [8.33, 9.43, 4.14], [7.44, 9.41, 1.07], [4.66, 1.93, 1.29], [4.46, 2.04, 5.95], [7.48, 1.69, 4.82], [2.44, 6.0, 0.05], [10.49, 1.8, 7.19], [7.95, 2.82, 1.36]], "Zn": [[5.15, 7.35, 2.22], [9.98, 7.15, 2.46], [10.11, 2.97, 4.26], [1.68, 5.76, 3.31], [0.56, 3.47, 1.38], [0.96, 8.95, 4.71], [9.65, 8.87, 7.34], [3.27, 10.03, 6.57], [1.99, 1.36, 3.91], [5.34, 4.63, 9.82], [7.28, 2.7, 8.02], [1.63, 10.37, 9.28]]}}, "density": {"method": "The volume that VASP's r²SCAN+rVV10 gave after the learned potential's quench.", "known_error": "It was 4% from the measured density (root mean square) in 45 oxide glasses and dense films.", "g_per_cm3": 6.43}, "thermal_conductivity": {"method": "Calculated by the harmonic theory of Allen and Feldman, in r²SCAN+rVV10 without spin, by our plane-wave PAW DFT code. That relaxed the cell's atoms again at its volume, to 0.003 eV/Å, and found its force constants by perturbation theory, at 500 eV and Γ. They were interpolated to 4×4×4 wavevectors, with the long-ranged forces of the Born charges. A mode's diffusivity sums its couplings to the others by the heat flux, and we gave that sum's delta function a Gaussian's standard deviation of 1 meV, which is four spacings of the lower half of the modes. The modes have Bose–Einstein statistics, and the structure is frozen at every temperature. Anharmonicity, the long free paths of sound waves, any electrons' heat and a film's interfaces are left out.", "known_error": "It usually reads low, and it failed its check on films. For about 55 bulk oxide glasses at room temperature, it gave a median 0.8 of the measured value, and 0.65 to 1.1 for eight in ten. About a quarter of those were measured as diffusivities, which we multiplied by our own heat capacities. For 19 oxide and nitride films the median was 0.8 too, but that range was 0.5 to 1.6, and it predicted the changes between one laboratory's films no better than assuming none. In–Zn and In–Ga–Zn oxides read 0.45 to 0.75, and no oxide of Hf or Zr could be checked. Other temperatures are nearly unchecked, and the cold values can be much lower still, as Si₃N₄'s was at 100 K.", "at_300_k_w_per_m_k": 0.785, "along_x_y_and_z_at_300_k_w_per_m_k": [0.839, 0.75, 0.767], "by_temperature_w_per_m_k": {"100 K": 0.447, "150 K": 0.583, "200 K": 0.676, "250 K": 0.74, "300 K": 0.785, "400 K": 0.841, "500 K": 0.871, "600 K": 0.888}}, "dielectric_response": {"method": "Perturbation theory in r²SCAN+rVV10 by our DFT code, on a shifted 2×2×2 mesh, with the ions' part from the harmonic modes at Γ. One soft mode can dominate that part in a cell.", "known_error": "These weren't themselves checked against measurements. In 356 oxide cells both constants were a median 2% above those of a method in VASP, whose static constant erred by about 25% against measured oxides. That one was 1.6 to 1.8 times too high for five of nine films with much La or Zr, and only 0.4 to 0.6 of the four highest measured constants, those of Nb₂O₅, SrTa₂O₆, LaLuO₃ and a bismuth borate.", "electronic_dielectric_constant": 4.27, "static_dielectric_constant": 15.4, "mean_born_charges_e": {"In": 3.27, "O": -2.07, "Sn": 4.02, "Zn": 2.19}}, "run_times": ["r²SCAN+rVV10 relaxation, perturbation theory with a field and Allen–Feldman sums in our DFT code (99 atoms): 994 s on 16 vCPUs (Intel Xeon)."]}